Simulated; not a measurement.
{"formula": "Y2Bi2O7", "space_group": "Cm", "property": "electric field gradients and quadrupole couplings", "method": {"name": "r²SCAN", "program": "dft", "known_error": "In our tests on 74 crystals, 83 quadrupole couplings of various elements lay typically 10% from the measured ones, and within 25% four times in five, though small ones can be far off."}, "notes": ["The gradients are for atoms at rest. Vzz is the tensor's principal value of largest size. A coupling is the size of eQVzz/h, for the isotope's tabulated quadrupole moment Q (Stone, IAEA, INDC(NDS)-0833, 2021, and for Bi arXiv:2503.19488). A site's number counts its element's sites in the structure's order. The gradients are calculated with harder PAW data than usual, which can change the gradients at elements other than Bi by about a tenth.", "Spin–orbit coupling is left out, which can move the gradients at and beside Bi. In our tests it moved some heavy elements' by next to nothing, and Bi's in Bi₂Se₃ by over half.", "The remaining notes are on the crystal's structure and ground state.", "The gap in r²SCAN is typically 20 to 30% too narrow, by our tests."], "caution": "Some of these results are doubtful; see the notes after them.", "values": {"sites": {"Y": {"Vzz_1e21_V_per_m2": 10.6, "asymmetry": 0.85}, "Bi1": {"Vzz_1e21_V_per_m2": -20.2, "asymmetry": 0.97, "isotope": "209Bi", "quadrupole_coupling_size_MHz": 206, "highest_NQR_line_MHz": 31.5}, "Bi2": {"Vzz_1e21_V_per_m2": -53.2, "asymmetry": 0.84, "Vzz_axis": "at 55° to its shortest bond (to O)", "isotope": "209Bi", "quadrupole_coupling_size_MHz": 543, "highest_NQR_line_MHz": 85.0}, "O1": {"Vzz_1e21_V_per_m2": 8.5, "asymmetry": 0.42, "isotope": "17O", "quadrupole_coupling_size_MHz": 5.26, "highest_NQR_line_MHz": 1.53}, "O2": {"Vzz_1e21_V_per_m2": 14.1, "asymmetry": 0.06, "isotope": "17O", "quadrupole_coupling_size_MHz": 8.74, "highest_NQR_line_MHz": 2.62}, "O3": {"Vzz_1e21_V_per_m2": 7.93, "asymmetry": 0.23, "isotope": "17O", "quadrupole_coupling_size_MHz": 4.91, "highest_NQR_line_MHz": 1.46}, "O4": {"Vzz_1e21_V_per_m2": 5.23, "asymmetry": 0.55, "isotope": "17O", "quadrupole_coupling_size_MHz": 3.24, "highest_NQR_line_MHz": 0.924}, "O5": {"Vzz_1e21_V_per_m2": 10.7, "asymmetry": 0.35, "isotope": "17O", "quadrupole_coupling_size_MHz": 6.63, "highest_NQR_line_MHz": 1.94}}}, "structure": {"cell": {"a": 7.387, "b": 8.129, "c": 5.318, "beta": 96.14}, "sites": [["Y", "4b", 0, 0.2359, 0], ["Bi", "2a", 0.2248, 0, 0.5027], ["Bi", "2a", 0.7373, 0, 0.5279], ["O", "2a", 0.0187, 0, 0.7469], ["O", "2a", 0.4362, 0, 0.7855], ["O", "2a", 0.9793, 0, 0.25], ["O", "4b", 0.2319, 0.2996, 0.7819], ["O", "4b", 0.2924, 0.1912, 0.278]], "relaxed_in": "r²SCAN", "starting_structure": "a calculated one from the Alexandria database"}, "ground_state": {"method": "r²SCAN", "program": "dft", "energy_above_hull_meV_per_atom": 79, "magnetic_order": "none"}, "notes_on_the_results": {"notes": ["By Löwdin's projections, Bi1's p orbital along the axis of Vzz holds 0.57 electrons, and the two across it 0.57 each on average; Bi2's p orbital along the axis of Vzz holds 0.70 electrons, and the two across it 0.52 each on average. These counts move charge from anions to cations, so they compare only between sites with like neighbours, and to about 0.03 electron. In our tests an imbalance of under 0.2 electron followed the gradient poorly.", "Where the asymmetry is near 1, Vzz's sign and axis say little."]}, "run_times": {"this_property": ["r²SCAN single point with electric field gradients (11 atoms, 240 k-points, 800 eV cutoff): 58 s on 4 vCPUs (AMD EPYC).", "r²SCAN single point (11 atoms, 240 k-points): 28 s on 4 vCPUs (AMD EPYC).", "Together these used 5.7 vCPU-minutes."]}}